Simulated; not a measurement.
{"formula": "Ir2S3", "space_group": "Pbcn", "property": "point defect", "of": {"defect": "O on S's site", "site": ["S", "4c", 0, 0.5452, 0.25]}, "method": {"name": "r²SCAN supercell at one k-point, searched from several starting structures in PBEsol, corrected for its size, and set against HSE06's band edges", "program": "VASP 6.6.1, with our DFT code for the band edges and the permittivity, and pydefect 0.10.1 for the correction", "known_error": "This sort of defect wasn't checked systematically, but donors' levels deeper than 0.1 eV were 0.4 eV from measured ones on average, and anion vacancies' 0.6 eV; formation energies were 0.5 eV off for Schottky and Frenkel pairs, nearly all in halides, and a like calculation of neutral oxygen vacancies was 0.8 eV off."}, "notes": ["O₂ is taken as no richer than at 1000 K and 1 bar, and all else is at 0 K."], "caution": "Some of these results are doubtful; see the notes after them.", "values": {"host_band_gap_eV": 1.78, "stable_charges": [0], "transition_levels": [], "formation_energy_with_fermi_level_at_valence_band_top_eV": {"0": 0.83, "-1": 2.63, "-2": 4.65}, "formation_energy_with_fermi_level_in_mid_gap_eV": 0.83, "growth_for_these_energies": {"favours_the_defect": "most", "chemical_potentials_from_elements_at_0_K_eV": {"O": -1.42, "S": -0.84}, "in_equilibrium_with": ["elemental Ir", "solid IrO₂ from the Materials Project"]}}, "structure": {"cell": {"a": 8.502, "b": 6.027, "c": 6.167}, "sites": [["Ir", "8d", 0.1078, 0.2493, 0.0297], ["S", "4c", 0, 0.5452, 0.25], ["S", "8d", 0.1502, 0.1093, 0.391]], "relaxed_in": "r²SCAN", "starting_structure": "a calculated one from the Materials Project"}, "ground_state": {"method": "r²SCAN", "program": "our DFT code", "energy_above_hull_meV_per_atom": 0, "magnetic_order": "none"}, "notes_on_the_results": {"notes": ["Charges from +2 to −2 were calculated, in a supercell of 80 atoms whose images lie 12.1 Å apart. There, at one mean-value k-point, away from Γ, VASP relaxed 14 defect structures with PBEsol, and then, with r²SCAN, the best at each charge that the defect held. A relaxation stops, often at its first step in the second functional, once it is predicted to gain under 4 meV more in the first or 8 meV in the second, and that gain is counted. One that runs out of steps may have up to 50 meV left. The size correction (after Kumagai and Oba) uses a static permittivity of 16.7 to 18.4 by axis. Of two sites it is on the one that is lowest at a charge of 0, by 0.37 eV in PBEsol. Its other charges were started only there, and on another site its levels may differ.", "Aligned by the mean electrostatic potential, HSE06's valence-band top lies 0.42 eV below r²SCAN's, and its conduction-band bottom 0.32 eV above r²SCAN's, whose gap is 1.04 eV with the supercell's settings. These values leave out spin–orbit coupling, which narrows the ground state's gap by 0.04 eV. Unless it is said below, a deep level stays put while those edges move, so its depth changes by that edge's shift.", "The defect is neutral at every Fermi level, with no level in the gap. No negative state was found to be stable in the gap (though the crossing (0/−1) lies only 0.02 eV inside the conduction band).", "At a charge of 0, it has 4 Ir at 2.22 to 2.42 Å, where S had 4 Ir at 2.31 to 2.42 Å.", "At a charge of −1 and −2, where it isn't stable, the last carriers may be the band's own, which only so small a cell holds near the defect. An electron that might trap itself beside it wasn't sought. Only the nearest neighbours are listed, so longer bonds may be left out.", "Another form of this crystal is 1 meV per atom lower, so this one may be unstable to a distortion that this supercell can't hold.", "The remaining notes are on the crystal's structure and ground state.", "At its size, the gap in r²SCAN is typically 20 to 40% too narrow, by our tests, and can be under half the real one."]}, "run_times": {"this_property": ["Our DFT code, r²SCAN single point (20 atoms, 36 k-points): 16 s on 4 vCPUs (AMD EPYC).", "Our DFT code, HSE06 single point with band energies (20 atoms, 64 k-points, bands at 3 k-points): 4.0 min on 16 vCPUs (AMD EPYC).", "Our DFT code, r²SCAN single point with band energies (20 atoms, 64 k-points, bands at 4 k-points): 18 s on 4 vCPUs (AMD EPYC).", "Our DFT code, r²SCAN DFPT Γ-point phonons, permittivity and Born charges with their ground state (20 atoms, 72 k-points, further k-points of its own for the field's response): 2.4 min on 16 vCPUs (AMD EPYC).", "pydefect, finite-size charge corrections, 14 runs: 2 to 3 s each on 4 vCPUs, summing to 32 s.", "Its runs, timed or not, include those on the perfect crystal, and any on an element, but not those behind its hull of competing phases."]}}